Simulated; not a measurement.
{"formula": "Cs2CaHg2Se4", "space_group": "C2/m", "property": "relaxed structure and formation energy", "method": {"name": "r²SCAN+rVV10", "program": "dft"}, "notes": ["A learned potential took the relaxation's first steps, and DFT finished it. No distortion of lower symmetry was looked for, except any that an order of spins or orbitals brings, so the crystal may be unstable against one.", "The values with spin–orbit coupling rest on a further run, with no atom moved. All the others leave it out.", "The hull is built from a list of measured and predicted phases of these elements, in the same method. Most of those were relaxed by a learned potential and then loosely by DFT, which in a few left the potential's cell as it was.", "A label such as Se1 counts that element's sites, in the structure's order.", "Our list of phases has no other structure of this formula, so none was compared.", "The gap in r²SCAN+rVV10 is typically 20 to 30% too narrow, by our tests.", "With spin–orbit coupling a gap in r²SCAN+rVV10 is usually too narrow, so it needn't be nearer the real one than the gap without."], "structure": {"cell": {"a": 16.391, "b": 4.365, "c": 8.335, "beta": 107.85}, "sites": [["Cs", "4i", 0.1288, 0, 0.5584], ["Ca", "2a", 0, 0, 0], ["Hg", "4i", 0.3369, 0, 0.024], ["Se", "4i", 0.2021, 0, 0.1774], ["Se", "4i", 0.4895, 0, 0.2353]], "relaxed_in": "r²SCAN+rVV10", "before_relaxation": {"source": "a calculated one from the Alexandria database", "space_group": "C2/m", "cell": {"a": 16.816, "b": 4.44, "c": 8.468, "beta": 107.8}, "sites": [["Cs", "4i", 0.1277, 0, 0.5574], ["Ca", "2a", 0, 0, 0], ["Hg", "4i", 0.3371, 0, 0.0203], ["Se", "4i", 0.2034, 0, 0.1774], ["Se", "4i", 0.488, 0, 0.2318]]}}, "values": {"formation_energy_eV_per_atom": -1.171, "energy_above_hull_meV_per_atom": 16, "cohesive_energy_eV_per_atom": 2.96, "band_gap_eV": 1.44, "gap_is_direct": true, "least_direct_gap_eV": 1.44, "density_g_per_cm3": 5.98, "volume_Å3_per_atom": 31.54, "magnetic_order": "none", "formation_energy_with_spin_orbit_eV_per_atom": -1.177, "band_gap_with_spin_orbit_eV": 1.31, "least_direct_gap_with_spin_orbit_eV": 1.31, "dimensions_of_bonding": 3, "is_polar": false, "nearest_neighbours_Å": {"Hg–Se": 2.58, "Ca–Se": 2.97, "Cs–Se": 3.67}, "neighbours": {"Cs": "7 Se (2 at 3.67, 4 at 3.68 and 1 at 3.72 Å)", "Ca": "6 Se (4 at 2.97 and 2 at 3.19 Å) [CaSe₆ octahedron, angles 86 to 94°]", "Hg": "4 Se (1 at 2.58, 2 at 2.71 and 1 at 2.87 Å) [HgSe₄ tetrahedron, uneven bonds, angles 102 to 115°]", "Se1": "3 Hg (2 at 2.71 and 1 at 2.87 Å), 1 Ca at 3.19 Å and 3 Cs (2 at 3.68 and 1 at 3.72 Å)", "Se2": "1 Hg at 2.58 Å, 2 Ca at 2.97 Å and 4 Cs (2 at 3.67 and 2 at 3.68 Å)"}, "shortest_distances_of_other_pairs_Å": {"Ca–Hg": 3.5, "Hg–Hg": 3.51, "Cs–Hg": 4.0}, "lowest_mixture_of_other_formulas": [{"formula": "Cs2Hg3Se4", "space_group": "Ibam", "share_of_atoms": 0.5, "formation_energy_eV_per_atom": -0.754, "structure_is_from": "the Materials Project"}, {"formula": "Cs2HgSe2", "space_group": "Pbam", "share_of_atoms": 0.278, "formation_energy_eV_per_atom": -1.046}, {"formula": "CaSe", "space_group": "Fm-3m", "share_of_atoms": 0.222, "formation_energy_eV_per_atom": -2.337, "structure_is_from": "the Materials Project"}], "energy_above_that_mixture_meV_per_atom": 16}, "notes_on_the_results": {"notes": ["Through its 6 Se, Ca shares edges with 2 Ca and 4 Hg, and corners with 2 Hg. Through its 4 Se, Hg shares edges with 2 Ca and 2 Hg, and corners with 1 Ca and 2 Hg (Hg–Se–Hg 107°). That count leaves out Cs.", "The formation energy is relative to bcc Cs, fcc Ca, solid Hg and trigonal Se.", "No moments survive from a start with parallel spins.", "The band gap is direct, at Γ."], "on_the_method": {"known_error": "On compounds with a large volume per atom in our tests, it missed measured formation enthalpies by 0.06 eV per atom and volumes by 1.7% on average. Its competing phases and elements may have used any of our builds. Put on one zero, their energies agreed within 0.13 meV per atom in nine of ten, but about one magnetic run in fifty ended in another state."}}, "run_times": {"relaxation_and_ground_state": ["The learned potential PET-MAD, first guess at the structure, which DFT may not use (9 atoms): 14 s on 4 vCPUs (Intel Xeon).", "r²SCAN+rVV10 single point, 3 runs (9 atoms): from 9 s (24 k-points) to 31 s (144 k-points) on 4 vCPUs (Intel Xeon), summing to 64 s.", "r²SCAN+rVV10 relaxation (9 atoms, 36 k-points, 6 steps): 14 s on 16 vCPUs (Intel Xeon).", "r²SCAN+rVV10 single point with band energies (9 atoms, 36 k-points, bands at 85 k-points): 11 s on 16 vCPUs (Intel Xeon).", "r²SCAN+rVV10 single point with band energies (9 atoms, 36 k-points, bands at 5 k-points): 9 s on 4 vCPUs (Intel Xeon).", "r²SCAN+rVV10+SOC single point with band energies, 2 runs (9 atoms, 24 k-points): 18 s (bands at 10 k-points) and 26 s (with a search for the band edges over many further k-points) on 16 vCPUs (Intel Xeon).", "Together these used 24 vCPU-minutes."]}}